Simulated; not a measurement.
{"material": "amorphous SiO₂/largely crystalline HfO₂ with an oxide layer of 75% Rb and 25% Ti", "family": "dipole layers between amorphous silica and largely crystalline hafnia", "design": {"dopant": "Ti", "codopant": "Rb", "share": 75}, "added_cations_1e14_per_cm2": {"Rb": 5.44, "Ti": 1.81}, "method": "Learned potentials made this structure. NEP89 quenched the two films, and PET-MAD relaxed them, and then, with every mass set to 25 u, melted the middle of the stack at 5000 K, held it at 3200 K for 4.5 ps, cooled it to 1400 K in 9 ps and then to 100 K, and relaxed it. r²SCAN at 500 eV (PAW, Γ point, dipole correction) then relaxed it for up to 12 steps, towards 0.12 eV/Å. Atoms tagged 0 stayed where the potentials put them, and those tagged 2 moved as one body. The undoped stacks' and crystalline oxides' values were calculated beforehand in the DFT code, with the same PAW files. A threshold shift is the vacuum step of a blank, which is the same stack with a layer of HfO₂, less this stack's.", "check_against_measurements": "This method missed its check: for six elements, differences between mean shifts were 0.32 V off, where 0.25 was allowed and predicting no change gives 0.44. That supports a large change's direction, and not its size. The other quantities are unchecked. No measured shift was compared for Rb. Measured with Ti alone, in other stacks: about +0.25 V for 1 nm of its oxide (Maeng et al., Applied Physics Letters 96, 082905, 2010).", "limits": "There is no silicon channel, gate metal or fixed charge, and the layer was put at the interface by hand. The potentials have no explicit long-range electrostatics. PET-MAD's energies favour large dipoles more than r²SCAN's do, so it probably exaggerates differences between layers. The slab's free faces can set its gap. The melt's height is fixed by an assumed volume for each oxide, which the added thickness mostly repeats.", "note": "This is one small glass. Its step scatters from glass to glass by 0.6 to 1.2 V, depending on the layer, so only the mean of many is a prediction. A state's shares are as the DFT code divides it among the atoms, and another division would give other shares.", "zero_of_the_shifts": "The blank only adds HfO₂ to HfO₂, which should shift nothing, yet its vacuum step lies 0.26 ± 0.05 V from that of the stack with no layer, for an unknown cause. So the zero of these shifts is unsure by about that much, and those from the blank were mostly more negative than the measured ones.", "threshold_shift_of_all_cells_V": {"mean": -1.564, "standard_error": 0.106, "cells": 126, "mean_from_the_stack_with_no_layer": -1.302}, "r2SCAN": {"vacuum_step_hafnia_less_silica_eV": -1.169, "slab_gap_eV": 3.331, "highest_filled_state_shares": {"O": 0.92, "Si": 0.06, "Hf": 0.0, "Rb": 0.02, "Ti": 0.0}, "lowest_empty_state_shares": {"O": 0.21, "Si": 0.01, "Hf": 0.04, "Rb": 0.01, "Ti": 0.74}, "threshold_shift_V": -0.508, "largest_force_left_eV_per_angstrom": 0.095, "dopants": {"Rb": {"effective_coordination_number": 5.56, "oxygen_bond_angstrom": 2.928, "share_of_its_oxygens_on_Si": 0.56, "share_of_its_oxygens_on_Hf": 0.44}, "Ti": {"effective_coordination_number": 4.31, "oxygen_bond_angstrom": 1.868, "share_of_its_oxygens_on_Si": 0.38, "share_of_its_oxygens_on_Hf": 0.62}}, "Si_O_Si_bridges": 45, "oxygens_on_one_Si": 7, "O_O_bonds": 0}, "structure_from_the_learned_potentials": {"cell_angstrom": [10.5, 10.5, 29.0], "elements": "O O O O Si O O Si Si Si O O Si O O O O Si Si O O O O O Si Si O Si O O O O O Si Si Si O Si Si Si Si O O O O O O Si O O O O O O O O O O Si Si Si O O Si O O Si O O O Si O O O Hf O O Hf O O O Hf O O Hf O Hf Hf O O O O Hf Hf Hf O O O Hf Hf O O O O O O O Hf Hf Hf Hf O O Hf Hf O O O O Hf O O Hf Hf O Hf O Hf O O O Hf O O O O O O Hf O O O O O O O O O O Rb O O Rb Ti Rb Rb Rb Rb Ti", "tags": "010010111110011101101110100110101000000001110010011010100001000001101110212112121222212221121112211222222211111112221111121121121212121222221211111111111111111", "positions_angstrom": [[6.782, 2.084, 7.279], [1.757, 9.496, 14.028], [2.41, 1.189, 8.076], [6.141, 0.869, 5.04], [0.487, 7.648, 11.119], [6.708, 7.78, 6.308], [5.144, 7.458, 11.832], [10.318, 0.824, 11.315], [10.41, 5.351, 9.582], [6.38, 8.52, 11.719], [2.243, 3.15, 11.822], [4.824, 8.987, 5.16], [7.979, 6.825, 6.726], [4.788, 2.188, 11.728], [4.931, 5.944, 9.717], [0.984, 6.379, 10.228], [10.348, 5.186, 7.961], [2.387, 0.323, 9.491], [8.568, 7.548, 9.664], [9.706, 1.882, 7.682], [1.233, 0.715, 10.53], [1.738, 6.772, 14.167], [8.941, 5.985, 10.007], [5.014, 4.557, 7.476], [5.141, 0.82, 10.883], [10.426, 5.354, 6.346], [1.465, 5.712, 5.894], [0.639, 3.595, 11.934], [2.175, 9.282, 9.061], [2.702, 5.34, 8.172], [0.133, 3.961, 10.363], [10.083, 3.88, 5.789], [10.318, 2.184, 12.162], [9.359, 0.531, 8.516], [7.016, 2.098, 5.666], [4.957, 0.007, 5.768], [5.346, 5.989, 5.218], [6.513, 0.741, 8.136], [1.21, 9.049, 7.8], [5.143, 7.518, 5.828], [9.977, 2.309, 6.135], [9.876, 8.389, 10.164], [9.829, 10.224, 12.36], [10.199, 7.468, 12.563], [9.336, 6.486, 5.85], [7.905, 10.429, 8.155], [3.775, 0.353, 10.236], [2.366, 6.455, 7.045], [0.948, 1.643, 5.8], [5.822, 10.074, 11.664], [6.123, 1.2, 9.631], [7.331, 5.355, 6.915], [1.759, 8.314, 11.852], [8.602, 1.874, 5.326], [3.872, 3.577, 9.712], [1.222, 7.476, 7.59], [6.362, 3.542, 5.266], [3.753, 7.246, 6.691], [2.174, 0.802, 6.48], [5.334, 5.881, 11.34], [5.979, 4.816, 6.196], [10.334, 9.829, 8.075], [5.356, 10.391, 7.365], [4.13, 4.898, 8.793], [1.809, 9.721, 6.452], [4.185, 4.863, 12.008], [3.746, 3.442, 11.343], [3.577, 0.885, 5.66], [9.259, 0.936, 10.068], [6.739, 5.309, 11.684], [1.081, 8.088, 13.429], [8.545, 7.534, 8.046], [7.68, 5.642, 22.134], [7.242, 8.165, 10.356], [2.429, 6.761, 22.431], [2.402, 7.381, 20.182], [1.038, 4.873, 19.145], [9.431, 1.509, 22.432], [1.977, 8.134, 16.522], [7.678, 8.168, 21.942], [10.318, 8.268, 14.871], [4.179, 4.177, 23.531], [4.17, 2.921, 21.948], [5.929, 8.134, 23.894], [2.428, 1.512, 22.432], [6.263, 3.95, 19.133], [5.931, 6.76, 22.426], [4.178, 9.426, 23.529], [2.432, 5.327, 23.96], [1.002, 10.143, 19.163], [0.645, 2.032, 18.162], [0.676, 8.167, 21.944], [5.73, 5.709, 18.216], [2.503, 0.901, 18.322], [4.411, 3.022, 19.737], [5.932, 5.325, 23.954], [0.677, 2.918, 21.95], [6.217, 9.249, 19.305], [7.615, 8.005, 19.817], [5.93, 1.51, 22.43], [9.43, 2.882, 23.902], [2.426, 8.134, 23.9], [5.929, 0.074, 23.957], [2.43, 0.076, 23.958], [4.178, 0.395, 22.138], [7.678, 2.918, 21.946], [3.867, 4.866, 19.079], [9.598, 5.744, 18.376], [7.658, 2.599, 19.706], [0.527, 3.098, 19.831], [4.439, 8.449, 19.805], [4.281, 7.268, 18.173], [0.545, 7.194, 18.242], [0.679, 9.423, 23.529], [7.68, 9.422, 23.527], [9.43, 0.072, 23.959], [7.974, 0.13, 14.821], [3.621, 10.061, 19.189], [5.908, 6.877, 20.342], [9.724, 0.473, 18.307], [9.476, 6.914, 20.314], [7.68, 0.393, 22.14], [2.493, 6.172, 18.397], [8.841, 9.347, 13.833], [9.428, 8.131, 23.897], [0.514, 8.368, 19.846], [5.593, 5.341, 16.413], [7.681, 4.176, 23.527], [5.909, 1.722, 20.351], [9.428, 5.325, 23.956], [4.038, 2.174, 18.04], [0.68, 4.174, 23.533], [2.429, 2.154, 20.197], [5.928, 2.885, 23.898], [7.688, 6.587, 18.318], [0.68, 0.391, 22.139], [0.681, 5.64, 22.14], [2.428, 2.885, 23.904], [9.431, 6.759, 22.427], [4.171, 8.17, 21.944], [9.503, 1.646, 20.316], [4.178, 5.644, 22.139], [8.011, 1.496, 18.12], [9.137, 4.013, 19.317], [7.284, 8.366, 13.039], [2.538, 0.41, 16.401], [9.131, 9.269, 19.284], [2.168, 5.522, 16.551], [9.908, 5.654, 16.42], [9.726, 2.444, 15.046], [0.248, 4.51, 13.124], [10.293, 10.432, 16.523], [7.648, 3.533, 9.955], [0.942, 6.665, 15.833], [5.937, 0.202, 16.871], [3.701, 3.543, 15.348], [4.387, 7.403, 14.818], [8.347, 5.665, 13.818], [1.342, 9.664, 15.804]]}, "structure_after_r2SCAN": {"cell_angstrom": [10.5, 10.5, 29.0], "elements": "O O O O Si O O Si Si Si O O Si O O O O Si Si O O O O O Si Si O Si O O O O O Si Si Si O Si Si Si Si O O O O O O Si O O O O O O O O O O Si Si Si O O Si O O Si O O O Si O O O Hf O O Hf O O O Hf O O Hf O Hf Hf O O O O Hf Hf Hf O O O Hf Hf O O O O O O O Hf Hf Hf Hf O O Hf Hf O O O O Hf O O Hf Hf O Hf O Hf O O O Hf O O O O O O Hf O O O O O O O O O O Rb O O Rb Ti Rb Rb Rb Rb Ti", "tags": "010010111110011101101110100110101000000001110010011010100001000001101110212112121222212221121112211222222211111112221111121121121212121222221211111111111111111", "positions_angstrom": [[6.782, 2.084, 7.279], [2.225, 9.931, 13.681], [2.41, 1.189, 8.076], [6.141, 0.869, 5.04], [0.618, 7.74, 11.099], [6.708, 7.78, 6.308], [5.305, 7.436, 11.87], [10.392, 0.919, 11.264], [10.52, 5.399, 9.573], [6.514, 8.53, 11.723], [2.351, 3.139, 11.825], [4.824, 8.987, 5.16], [7.979, 6.825, 6.726], [4.874, 2.174, 11.731], [4.916, 5.961, 9.72], [1.083, 6.445, 10.22], [10.348, 5.186, 7.961], [2.434, 0.322, 9.478], [8.647, 7.552, 9.661], [9.706, 1.882, 7.682], [1.286, 0.794, 10.474], [2.268, 7.222, 14.001], [9.052, 6.006, 10.03], [5.014, 4.557, 7.476], [5.191, 0.801, 10.887], [10.426, 5.354, 6.346], [1.465, 5.712, 5.894], [0.777, 3.655, 11.87], [2.204, 9.289, 9.035], [2.702, 5.34, 8.172], [0.318, 3.995, 10.29], [10.083, 3.88, 5.789], [10.389, 2.285, 12.099], [9.359, 0.531, 8.516], [7.016, 2.098, 5.666], [4.957, 0.007, 5.768], [5.346, 5.989, 5.218], [6.513, 0.741, 8.136], [1.21, 9.049, 7.8], [5.143, 7.518, 5.828], [9.977, 2.309, 6.135], [9.94, 8.406, 10.163], [9.998, 10.293, 12.308], [10.485, 7.636, 12.613], [9.336, 6.486, 5.85], [7.905, 10.429, 8.155], [3.825, 0.361, 10.218], [2.366, 6.455, 7.045], [0.948, 1.643, 5.8], [5.879, 10.058, 11.663], [6.159, 1.204, 9.634], [7.331, 5.355, 6.915], [1.906, 8.547, 11.635], [8.602, 1.874, 5.326], [3.923, 3.571, 9.71], [1.222, 7.476, 7.59], [6.362, 3.542, 5.266], [3.753, 7.246, 6.691], [2.174, 0.802, 6.48], [5.43, 5.874, 11.312], [5.979, 4.816, 6.196], [10.334, 9.829, 8.075], [5.356, 10.391, 7.365], [4.13, 4.898, 8.793], [1.809, 9.721, 6.452], [4.316, 4.837, 12.013], [3.848, 3.428, 11.342], [3.577, 0.885, 5.66], [9.283, 0.963, 10.063], [6.849, 5.29, 11.574], [1.461, 8.472, 13.28], [8.545, 7.534, 8.046], [8.53, 6.259, 21.927], [7.321, 8.176, 10.338], [3.278, 7.378, 22.224], [3.247, 7.959, 19.985], [1.874, 5.424, 18.986], [10.28, 2.127, 22.225], [2.666, 8.814, 16.209], [8.528, 8.786, 21.735], [10.894, 8.728, 14.743], [5.028, 4.795, 23.324], [5.02, 3.538, 21.741], [6.778, 8.751, 23.687], [3.278, 2.13, 22.225], [7.096, 4.495, 18.908], [6.78, 7.377, 22.219], [5.027, 10.044, 23.322], [3.281, 5.944, 23.754], [1.828, 10.72, 18.947], [1.473, 2.595, 17.943], [1.525, 8.785, 21.738], [6.583, 6.252, 18.005], [3.304, 1.447, 18.026], [5.239, 3.553, 19.518], [6.781, 5.943, 23.748], [1.526, 3.536, 21.743], [7.047, 9.836, 19.132], [8.446, 8.591, 19.615], [6.779, 2.127, 22.224], [10.279, 3.5, 23.696], [3.276, 8.752, 23.693], [6.778, 0.691, 23.75], [3.279, 0.693, 23.752], [5.028, 1.012, 21.932], [8.528, 3.535, 21.74], [4.726, 5.404, 18.898], [10.427, 6.305, 18.261], [8.493, 3.174, 19.495], [1.373, 3.632, 19.627], [5.269, 9.015, 19.579], [5.115, 7.804, 17.966], [1.407, 7.754, 18.037], [1.528, 10.04, 23.322], [8.529, 10.04, 23.321], [10.279, 0.69, 23.752], [8.365, 0.219, 14.786], [4.44, 10.565, 18.821], [6.746, 7.464, 20.14], [10.536, 1.043, 18.107], [10.324, 7.507, 20.115], [8.529, 1.01, 21.934], [3.333, 6.684, 18.259], [9.131, 9.381, 13.798], [10.278, 8.748, 23.69], [1.361, 8.952, 19.631], [6.47, 5.837, 16.21], [8.53, 4.793, 23.32], [6.751, 2.29, 20.144], [10.277, 5.942, 23.75], [4.822, 2.741, 17.806], [1.529, 4.792, 23.327], [3.272, 2.679, 19.989], [6.777, 3.503, 23.692], [8.52, 7.148, 18.149], [1.529, 1.009, 21.932], [1.53, 6.257, 21.934], [3.277, 3.502, 23.697], [10.28, 7.376, 22.22], [5.02, 8.787, 21.738], [10.34, 2.206, 20.107], [5.028, 6.261, 21.933], [8.848, 2.107, 17.884], [9.982, 4.579, 19.173], [7.485, 8.452, 13.007], [3.25, 1.022, 16.085], [9.974, 9.827, 19.058], [3.015, 6.178, 16.385], [10.689, 6.174, 16.32], [9.845, 2.712, 14.921], [0.397, 4.64, 13.003], [10.997, 11.019, 16.298], [7.746, 3.57, 9.789], [1.646, 7.237, 15.731], [6.629, 0.759, 16.762], [4.3, 4.05, 15.138], [4.98, 7.902, 14.799], [8.546, 5.773, 13.707], [2.012, 10.295, 15.466]]}, "run_times": ["melt and quench of 2 cells with the learned potential PET-MAD, 64 runs (159 atoms): 2,963 to 5,869 s each on 4 vCPUs (AMD EPYC, Intel Xeon).", "r²SCAN relaxation, 126 runs (159 atoms): 98 to 1,283 s each on 16 vCPUs (AMD EPYC, Intel Xeon).", "HSE06 single point, 4 runs (159 atoms): 597 to 708 s each on 16 vCPUs (AMD EPYC)."]}